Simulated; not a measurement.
{"material": "Sr₀.₅Pb₀.₅SnO₃/SrSnO₃ on Sr₀.₅Pb₀.₅SnO₃(001)", "family": "junctions of perovskite oxides", "design": {"substrate": "Sr0.5Pb0.5SnO3", "face": "001", "first": "Sr0.5Pb0.5SnO3", "second": "SrSnO3"}, "junction": "Sr₀.₅Pb₀.₅SnO₃/SrSnO₃ on Sr₀.₅Pb₀.₅SnO₃(001)", "structure": "perovskite", "substrate": "Sr₀.₅Pb₀.₅SnO₃", "face": "(001)", "method": {"program": "dft", "version": "0.2.0 for most permittivities and relaxations of superlattices", "settings": "PAW at 520 eV. Each layer is relaxed in r²SCAN as a strained bulk crystal. Its band edges are those of a dielectric-dependent hybrid, which is PBE0 with its share of exact exchange set once to the inverse of the layer's electronic permittivity in r²SCAN. r²SCAN adds the shifts from a finer k-mesh and from spin–orbit coupling. The potentials at the atoms of an r²SCAN superlattice line up the two layers, whose middles are held while the interfaces relax, and the barriers are the mean of its two interfaces'."}, "check_against_measurements": {"summary": "The barrier for holes was compared with five measured junctions (Schafranek et al., 2011; Treske et al., 2015; Baniecki et al., 2017; Kim et al., 2019; Hoffmann et al., 2026), which are too few for a verdict. Two of the five are photoemission values that their authors think 0.3 and 0.4 eV too small, and two more junctions were left out since laboratories disagree. Its mean error was 0.58 eV in a value, more than the measured values' mean size of 0.34 eV, and 0.43 eV in a change between two junctions, which beats predicting no change (0.73 eV) only through one of the five. Two barriers calculated as 1.1 eV were measured as 0.16 and 0.30 eV, and one calculated as −0.54 eV as 0.15 eV. HSE06, which hadn't been chosen beforehand, did better on the same five, with 0.37 eV in a value and 0.16 eV in a change. The barrier for electrons did worse than predicting no change, with a mean error of 1.2 eV on six junctions, whose values were derived from valence offsets and gaps, or from tunnelling fits that their authors call underestimates (Kim et al., 2017 and 2019; Cho et al., 2021). Alloys and the gaps are unchecked.", "properties": {"barrier for holes": {"bar": "missed, with too few cases, an error in a change of 0.43 eV, against a bar of 0.35 and 0.73 for predicting no change, and an error in a value of 0.58 eV, against a bar of 0.17", "least_change_taken_as_resolved": "0.75 eV"}}, "failed": {"barrier for electrons": "an error in a change of 0.83 eV, against a bar of 0.13 and 0.27 for predicting no change"}}, "warnings": "An alloy is one small ordered cell, the interfaces are undoped, and the atoms don't vibrate. Whether a layer could be grown, or would relax its strain, separate or take another structure, is untested. Each bulk layer keeps a centre of inversion, so a ferroelectric is calculated unpolarised. The superlattice's free planes can polarise. In five junctions with a titanate, barring their moves in the plane changed the r²SCAN line-up by up to 0.05 eV. Relaxed in the DFT code's r²SCAN, eleven alloys' lattice constants lay from 0.1% below to 0.8% above the interpolated ones, so an alloy's strains can be out by that much. Two B cations in equal amounts are in rock-salt order, whose gap may be far from a random alloy's. The layers share an AO plane at one interface and a BO₂ plane at the other, and the barriers are the mean of the two. Those planes leave no charge even where the cations' valences differ, so any electron gas is left out.", "definitions": "The barrier for electrons is the second layer's conduction edge less the first's, and that for holes is the first's valence edge less the second's. Of the four methods, the last is the result, and the only one that the check against measurements speaks of. The substrate only sets the lattice in the plane. Strain is positive under tension, against a lattice that in an alloy is interpolated linearly between calculated ones.", "barriers_from_the_first_layer_into_the_second_eV": {"r²SCAN": {"electrons": -0.228, "holes": 0.588}, "HSE06": {"electrons": -0.248, "holes": 0.833}, "dielectric-dependent hybrid": {"electrons": -0.143, "holes": 1.058}, "that hybrid with spin–orbit coupling": {"electrons": -0.128, "holes": 1.061}}, "calculated_alignment": "staggered (type II)", "layers": [{"material": "Sr₀.₅Pb₀.₅SnO₃", "is_an_ordered_model_of_an_alloy": true, "strains_along_the_cell_vectors_in_the_plane_percent": [0.0, 0.0], "principal_strains_in_the_plane_percent": [-0.0, -0.0], "strain_along_the_growth_percent": -0.04, "mean_bonds_A": {"Sn–O": 2.064}, "mean_B_O_B_angles_degrees": {"in the plane": 159.1, "across the plane": 158.7}, "electronic_permittivity_r2scan": 4.73, "share_of_exact_exchange": 0.211, "orbitals_of_the_edges_r2scan": {"valence": {"O 2p": 0.749, "Sn 5p": 0.009, "Pb 6s": 0.234}, "conduction": {"O 2s": 0.147, "O 2p": 0.262, "Sn 5s": 0.53, "Sr 5s": 0.016, "Pb 6s": 0.041}}, "gap_eV": {"r²SCAN": 2.227, "HSE06": 2.91, "dielectric-dependent hybrid": 3.304, "that hybrid with spin–orbit coupling": 3.29}, "structure_before_relaxing_A": {"symbols": ["O", "O", "O", "O", "O", "O", "O", "O", "O", "O", "O", "O", "Sn", "Sn", "Sn", "Sn", "Sr", "Pb", "Sr", "Pb"], "cell": [[5.741, 0.0, 0.0], [0.0, 5.741, 0.0], [0.0, 0.0, 8.119]], "positions": [[1.291725, 1.578775, -0.202975], [4.162225, 1.291725, 0.202975], [1.578775, 4.449275, -0.202975], [4.449275, 4.162225, 0.202975], [0.28705, 0.0, 2.02975], [2.58345, 2.8705, 2.02975], [1.291725, 1.578775, 4.262475], [4.162225, 1.291725, 3.856525], [1.578775, 4.449275, 4.262475], [4.449275, 4.162225, 3.856525], [-0.28705, 0.0, 6.08925], [3.15755, 2.8705, 6.08925], [0.0, 0.0, 0.0], [2.8705, 2.8705, 0.0], [0.0, 0.0, 4.0595], [2.8705, 2.8705, 4.0595], [2.8705, 0.0, 2.02975], [0.0, 2.8705, 2.02975], [2.8705, 0.0, 6.08925], [0.0, 2.8705, 6.08925]]}, "structure_after_relaxing_A": {"symbols": ["O", "O", "O", "O", "O", "O", "O", "O", "O", "O", "O", "O", "Sn", "Sn", "Sn", "Sn", "Sr", "Pb", "Sr", "Pb"], "cell": [[5.741, 0.0, 0.0], [0.0, 5.741, 0.0], [0.0, 0.0, 8.115604]], "positions": [[1.287262, 1.582371, 7.800512], [4.112065, 1.24575, 0.253524], [1.628935, 4.49525, 7.86208], [4.453738, 4.158629, 0.315092], [0.378753, 0.066716, 2.028901], [2.495457, 2.912011, 2.028901], [1.287262, 1.582371, 4.372894], [4.112065, 1.24575, 3.804278], [1.628935, 4.49525, 4.311326], [4.453738, 4.158629, 3.74271], [5.362247, -0.066716, 6.086703], [3.245543, 2.828989, 6.086703], [0.0, 0.0, -0.0], [2.8705, 2.8705, -0.0], [0.0, 0.0, 4.057802], [2.8705, 2.8705, 4.057802], [2.8963, -0.130599, 2.028901], [-0.04305, 2.775096, 2.028901], [2.8447, 0.130599, 6.086703], [0.04305, 2.965904, 6.086703]]}}, {"material": "SrSnO₃", "is_an_ordered_model_of_an_alloy": false, "strains_along_the_cell_vectors_in_the_plane_percent": [0.31, 0.31], "principal_strains_in_the_plane_percent": [0.31, 0.31], "strain_along_the_growth_percent": -0.3, "mean_bonds_A": {"Sn–O": 2.063}, "mean_B_O_B_angles_degrees": {"in the plane": 158.6, "across the plane": 157.6}, "electronic_permittivity_r2scan": 3.99, "share_of_exact_exchange": 0.25, "orbitals_of_the_edges_r2scan": {"valence": {"O 2p": 0.992, "Sr 4p": 0.006}, "conduction": {"O 2s": 0.234, "O 2p": 0.212, "Sn 5s": 0.455, "Sr 4s": 0.007, "Sr 5s": 0.092}}, "gap_eV": {"r²SCAN": 2.588, "HSE06": 3.495, "dielectric-dependent hybrid": 4.219, "that hybrid with spin–orbit coupling": 4.224}, "structure_before_relaxing_A": {"symbols": ["O", "O", "O", "O", "O", "O", "O", "O", "O", "O", "O", "O", "Sn", "Sn", "Sn", "Sn", "Sr", "Sr", "Sr", "Sr"], "cell": [[5.741, 0.0, 0.0], [0.0, 5.741, 0.0], [0.0, 0.0, 8.078764]], "positions": [[1.291725, 1.578775, -0.201958], [4.162225, 1.291725, 0.201958], [1.578775, 4.449275, -0.201958], [4.449275, 4.162225, 0.201958], [0.287066, 0.0, 2.019691], [2.583434, 2.8705, 2.019691], [1.291725, 1.578775, 4.24134], [4.162225, 1.291725, 3.837424], [1.578775, 4.449275, 4.24134], [4.449275, 4.162225, 3.837424], [-0.287066, 0.0, 6.059073], [3.157566, 2.8705, 6.059073], [0.0, 0.0, 0.0], [2.8705, 2.8705, 0.0], [0.0, 0.0, 4.039382], [2.8705, 2.8705, 4.039382], [2.8705, 0.0, 2.019691], [0.0, 2.8705, 2.019691], [2.8705, 0.0, 6.059073], [0.0, 2.8705, 6.059073]]}, "structure_after_relaxing_A": {"symbols": ["O", "O", "O", "O", "O", "O", "O", "O", "O", "O", "O", "O", "Sn", "Sn", "Sn", "Sn", "Sr", "Sr", "Sr", "Sr"], "cell": [[5.741, 0.0, 0.0], [0.0, 5.741, 0.0], [0.0, 0.0, 8.069884]], "positions": [[1.255095, 1.613523, 7.781148], [4.125595, 1.256977, 0.288736], [1.615405, 4.484023, 7.781148], [4.485905, 4.127477, 0.288736], [0.391659, 0.078809, 2.017471], [2.478841, 2.949309, 2.017471], [1.255095, 1.613523, 4.323678], [4.125595, 1.256977, 3.746206], [1.615405, 4.484023, 4.323678], [4.485905, 4.127477, 3.746206], [5.349341, -0.078809, 6.052413], [3.262159, 2.791691, 6.052413], [0.0, 0.0, -0.0], [2.8705, 2.8705, -0.0], [0.0, 0.0, 4.034942], [2.8705, 2.8705, 4.034942], [2.902035, -0.150906, 2.017471], [-0.031535, 2.719594, 2.017471], [2.838965, 0.150906, 6.052413], [0.031535, 3.021406, 6.052413]]}}], "superlattice": {"thicknesses_A": {"Sr₀.₅Pb₀.₅SnO₃": 22.3, "SrSnO₃": 26.2}, "atoms_held": [1, 3, 6, 8, 11, 14, 17, 20, 23, 26, 29, 31, 34, 36, 39, 42, 45, 48, 51, 53, 56, 59, 63, 66, 70, 73, 76, 79, 82, 85, 89, 92, 95, 98, 102, 105, 108, 111, 115, 118], "structure_before_relaxing_A": {"symbols": ["O", "O", "O", "O", "O", "O", "O", "O", "O", "O", "O", "O", "O", "O", "O", "O", "O", "O", "O", "O", "O", "O", "O", "O", "O", "O", "O", "O", "O", "O", "O", "O", "O", "Sn", "Sn", "Sn", "Sn", "Sn", "Sn", "Sn", "Sn", "Sn", "Sn", "Sn", "Sr", "Sr", "Sr", "Pb", "Pb", "Pb", "Sr", "Sr", "Pb", "Pb", "Pb", "O", "O", "O", "O", "O", "O", "O", "O", "O", "O", "O", "O", "O", "O", "O", "O", "O", "O", "O", "O", "O", "O", "O", "O", "O", "O", "O", "O", "O", "O", "O", "O", "O", "O", "O", "O", "O", "O", "O", "Sn", "Sn", "Sn", "Sn", "Sn", "Sn", "Sn", "Sn", "Sn", "Sn", "Sn", "Sn", "Sn", "Sr", "Sr", "Sr", "Sr", "Sr", "Sr", "Sr", "Sr", "Sr", "Sr", "Sr", "Sr", "Sr"], "cell": [[5.741, 0.0, 0.0], [0.0, 5.741, 0.0], [0.0, 0.0, 48.545034]], "positions": [[1.287262, 1.582371, 48.229942], [1.287262, 1.582371, 7.800512], [1.287262, 1.582371, 15.916116], [4.112065, 1.24575, 8.369128], [4.112065, 1.24575, 16.484732], [1.628935, 4.49525, 48.29151], [1.628935, 4.49525, 7.86208], [1.628935, 4.49525, 15.977684], [4.453738, 4.158629, 8.430696], [4.453738, 4.158629, 16.5463], [0.378753, 0.066716, 2.028901], [0.378753, 0.066716, 10.144505], [0.378753, 0.066716, 18.260109], [2.495457, 2.912011, 2.028901], [2.495457, 2.912011, 10.144505], [2.495457, 2.912011, 18.260109], [1.287262, 1.582371, 4.372894], [1.287262, 1.582371, 12.488498], [1.287262, 1.582371, 20.604102], [4.112065, 1.24575, 3.804278], [4.112065, 1.24575, 11.919882], [4.112065, 1.24575, 20.035486], [1.628935, 4.49525, 4.311326], [1.628935, 4.49525, 12.42693], [1.628935, 4.49525, 20.542534], [4.453738, 4.158629, 3.74271], [4.453738, 4.158629, 11.858314], [4.453738, 4.158629, 19.973918], [5.362247, 5.674284, 6.086703], [5.362247, 5.674284, 14.202307], [3.245543, 2.828989, 6.086703], [3.245543, 2.828989, 14.202307], [3.245543, 2.828989, 22.317911], [0.0, 0.0, -0.0], [0.0, 0.0, 8.115604], [0.0, 0.0, 16.231208], [2.8705, 2.8705, 8.115604], [2.8705, 2.8705, 16.231208], [0.0, 0.0, 4.057802], [0.0, 0.0, 12.173406], [0.0, 0.0, 20.28901], [2.8705, 2.8705, 4.057802], [2.8705, 2.8705, 12.173406], [2.8705, 2.8705, 20.28901], [2.8963, 5.610401, 2.028901], [2.8963, 5.610401, 10.144505], [2.8963, 5.610401, 18.260109], [5.69795, 2.775096, 2.028901], [5.69795, 2.775096, 10.144505], [5.69795, 2.775096, 18.260109], [2.8447, 0.130599, 6.086703], [2.8447, 0.130599, 14.202307], [0.04305, 2.965904, 6.086703], [0.04305, 2.965904, 14.202307], [0.04305, 2.965904, 22.317911], [1.255095, 1.613523, 24.046646], [1.255095, 1.613523, 32.11653], [1.255095, 1.613523, 40.186414], [4.125595, 1.256977, 24.624118], [4.125595, 1.256977, 32.694002], [4.125595, 1.256977, 40.763886], [4.125595, 1.256977, 0.288736], [1.615405, 4.484023, 24.046646], [1.615405, 4.484023, 32.11653], [1.615405, 4.484023, 40.186414], [4.485905, 4.127477, 24.624118], [4.485905, 4.127477, 32.694002], [4.485905, 4.127477, 40.763886], [4.485905, 4.127477, 0.288736], [0.391659, 0.078809, 26.352853], [0.391659, 0.078809, 34.422737], [0.391659, 0.078809, 42.492621], [2.478841, 2.949309, 26.352853], [2.478841, 2.949309, 34.422737], [2.478841, 2.949309, 42.492621], [1.255095, 1.613523, 28.65906], [1.255095, 1.613523, 36.728944], [1.255095, 1.613523, 44.798828], [4.125595, 1.256977, 28.081588], [4.125595, 1.256977, 36.151472], [4.125595, 1.256977, 44.221356], [1.615405, 4.484023, 28.65906], [1.615405, 4.484023, 36.728944], [1.615405, 4.484023, 44.798828], [4.485905, 4.127477, 28.081588], [4.485905, 4.127477, 36.151472], [4.485905, 4.127477, 44.221356], [5.349341, 5.662191, 22.317911], [5.349341, 5.662191, 30.387795], [5.349341, 5.662191, 38.457679], [5.349341, 5.662191, 46.527563], [3.262159, 2.791691, 30.387795], [3.262159, 2.791691, 38.457679], [3.262159, 2.791691, 46.527563], [0.0, 0.0, 24.335382], [0.0, 0.0, 32.405266], [0.0, 0.0, 40.47515], [2.8705, 2.8705, 24.335382], [2.8705, 2.8705, 32.405266], [2.8705, 2.8705, 40.47515], [2.8705, 2.8705, 0.0], [0.0, 0.0, 28.370324], [0.0, 0.0, 36.440208], [0.0, 0.0, 44.510092], [2.8705, 2.8705, 28.370324], [2.8705, 2.8705, 36.440208], [2.8705, 2.8705, 44.510092], [2.902035, 5.590094, 26.352853], [2.902035, 5.590094, 34.422737], [2.902035, 5.590094, 42.492621], [5.709465, 2.719594, 26.352853], [5.709465, 2.719594, 34.422737], [5.709465, 2.719594, 42.492621], [2.838965, 0.150906, 22.317911], [2.838965, 0.150906, 30.387795], [2.838965, 0.150906, 38.457679], [2.838965, 0.150906, 46.527563], [0.031535, 3.021406, 30.387795], [0.031535, 3.021406, 38.457679], [0.031535, 3.021406, 46.527563]]}, "structure_after_relaxing_A": {"symbols": ["O", "O", "O", "O", "O", "O", "O", "O", "O", "O", "O", "O", "O", "O", "O", "O", "O", "O", "O", "O", "O", "O", "O", "O", "O", "O", "O", "O", "O", "O", "O", "O", "O", "Sn", "Sn", "Sn", "Sn", "Sn", "Sn", "Sn", "Sn", "Sn", "Sn", "Sn", "Sr", "Sr", "Sr", "Pb", "Pb", "Pb", "Sr", "Sr", "Pb", "Pb", "Pb", "O", "O", "O", "O", "O", "O", "O", "O", "O", "O", "O", "O", "O", "O", "O", "O", "O", "O", "O", "O", "O", "O", "O", "O", "O", "O", "O", "O", "O", "O", "O", "O", "O", "O", "O", "O", "O", "O", "O", "Sn", "Sn", "Sn", "Sn", "Sn", "Sn", "Sn", "Sn", "Sn", "Sn", "Sn", "Sn", "Sn", "Sr", "Sr", "Sr", "Sr", "Sr", "Sr", "Sr", "Sr", "Sr", "Sr", "Sr", "Sr", "Sr"], "cell": [[5.741, 0.0, 0.0], [0.0, 5.741, 0.0], [0.0, 0.0, 48.545034]], "positions": [[1.268426, 1.597517, 48.226318], [1.287262, 1.582371, 7.800512], [1.288002, 1.582687, 15.916542], [4.112065, 1.24575, 8.369128], [4.113231, 1.247356, 16.484021], [1.615364, 4.483221, 48.262772], [1.628935, 4.49525, 7.86208], [1.628306, 4.494914, 15.973684], [4.453738, 4.158629, 8.430696], [4.454194, 4.159331, 16.542824], [0.382429, 0.054932, 2.031059], [0.378753, 0.066716, 10.144505], [0.380989, 0.062751, 18.255948], [2.49781, 2.929929, 2.028499], [2.495457, 2.912011, 10.144505], [2.495451, 2.919955, 18.256722], [1.287657, 1.580692, 4.371566], [1.287262, 1.582371, 12.488498], [1.291471, 1.581695, 20.597408], [4.110546, 1.243938, 3.798164], [4.112065, 1.24575, 11.919882], [4.114725, 1.2504, 20.024931], [1.627571, 4.49327, 4.318792], [1.628935, 4.49525, 12.42693], [1.629617, 4.497603, 20.544857], [4.452564, 4.158776, 3.745574], [4.453738, 4.158629, 11.858314], [4.45301, 4.163224, 19.970123], [5.361214, 5.678609, 6.087452], [5.362247, 5.674284, 14.202307], [3.245486, 2.823574, 6.086969], [3.245543, 2.828989, 14.202307], [3.245944, 2.816206, 22.313107], [0.003195, 0.008401, 0.005365], [0.0, 0.0, 8.115604], [0.000656, 0.000748, 16.229325], [2.8705, 2.8705, 8.115604], [2.870602, 2.871535, 16.229613], [-0.000206, -0.00106, 4.059536], [0.0, 0.0, 12.173406], [0.001193, 0.004255, 20.282598], [2.86962, 2.869538, 4.058452], [2.8705, 2.8705, 12.173406], [2.871467, 2.873418, 20.284216], [2.897977, 5.601665, 2.030364], [2.8963, 5.610401, 10.144505], [2.897607, 5.611144, 18.256483], [5.693474, 2.775655, 2.022059], [5.69795, 2.775096, 10.144505], [5.697478, 2.778869, 18.256878], [2.84411, 0.131489, 6.087684], [2.8447, 0.130599, 14.202307], [0.043989, 2.964398, 6.086852], [0.04305, 2.965904, 14.202307], [0.044933, 2.977545, 22.320248], [1.26655, 1.60796, 24.059064], [1.255095, 1.613523, 32.11653], [1.254876, 1.614147, 40.186124], [4.124955, 1.258493, 24.61965], [4.125595, 1.256977, 32.694002], [4.125117, 1.256899, 40.763552], [4.107178, 1.2399, 0.263498], [1.633898, 4.502923, 24.077336], [1.615405, 4.484023, 32.11653], [1.615951, 4.484837, 40.187921], [4.47408, 4.144509, 24.660391], [4.485905, 4.127477, 32.694002], [4.486411, 4.127533, 40.763914], [4.475926, 4.133985, 0.280439], [0.387997, 0.088141, 26.354347], [0.391659, 0.078809, 34.422737], [0.390213, 0.081632, 42.493217], [2.479613, 2.937969, 26.356593], [2.478841, 2.949309, 34.422737], [2.479887, 2.947922, 42.492637], [1.256646, 1.612909, 28.663364], [1.255095, 1.613523, 36.728944], [1.254074, 1.615089, 44.798341], [4.127803, 1.259239, 28.087876], [4.125595, 1.256977, 36.151472], [4.124119, 1.256559, 44.227326], [1.615752, 4.484532, 28.655681], [1.615405, 4.484023, 36.728944], [1.614723, 4.484514, 44.794409], [4.485404, 4.128815, 28.084375], [4.485905, 4.127477, 36.151472], [4.48591, 4.128014, 44.220883], [5.358719, 5.678403, 22.310191], [5.349731, 5.660079, 30.388662], [5.349341, 5.662191, 38.457679], [5.354129, 5.655518, 46.530304], [3.262341, 2.793244, 30.389185], [3.262159, 2.791691, 38.457679], [3.261129, 2.803453, 46.527849], [-0.003445, -0.004827, 24.335344], [0.0, 0.0, 32.405266], [-8.9e-05, 0.000516, 40.475439], [2.87936, 2.877269, 24.341079], [2.8705, 2.8705, 32.405266], [2.870742, 2.870714, 40.47517], [2.860748, 2.866325, -0.000857], [1.2e-05, 0.000604, 28.371865], [0.0, 0.0, 36.440208], [4.5e-05, 0.000792, 44.511345], [2.871357, 2.870857, 28.372998], [2.8705, 2.8705, 36.440208], [2.869707, 2.871366, 44.510191], [2.899196, 5.595944, 26.360524], [2.902035, 5.590094, 34.422737], [2.901701, 5.59093, 42.493311], [5.711635, 2.719163, 26.361022], [5.709465, 2.719594, 34.422737], [5.710033, 2.720238, 42.492914], [2.842556, 0.143682, 22.310643], [2.83925, 0.150383, 30.388498], [2.838965, 0.150906, 38.457679], [2.841157, 0.148376, 46.52436], [0.031228, 3.021555, 30.38922], [0.031535, 3.021406, 38.457679], [0.028508, 3.02396, 46.52333]]}}, "run_times": ["r²SCAN relaxation of a strained layer in the DFT code, 4 runs (20 atoms): 24 to 153 s each on 16 vCPUs (AMD EPYC, Intel Xeon).", "r²SCAN bands and permittivity of a strained layer in the DFT code, 2 runs (20 atoms): 58 to 144 s each on 16 vCPUs (AMD EPYC, Intel Xeon).", "r²SCAN, HSE06, dielectric-dependent hybrid and spin–orbit levels of a strained layer in the DFT code, 2 runs (20 atoms): 98 to 219 s each on 16 vCPUs (AMD EPYC, Intel Xeon).", "r²SCAN relaxation of the superlattice (120 atoms): 179 s on 16 vCPUs (Intel Xeon)."]}